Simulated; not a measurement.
{"formula": "VBr3", "space_group": "P-1", "property": "band gap and magnetic moments under pressure", "method": {"name": "r²SCAN+U+rVV10 (U = 1 eV on V), from cells of slightly less and more volume with the shape and atoms relaxed, at 0 K", "program": "dft", "known_error": "In our tests of r²SCAN on nine mostly stiff crystals without moments, the gap's dE/d ln V was on average 1.0 eV from the measured one and its dE/dP 7 meV per GPa, though a soft crystal's error per GPa can be many times that, and those tests say nothing of a magnet's slopes."}, "notes": ["Its molecules, chains or layers are only weakly bound to one another, so the modulus, and any slope per GPa, is rough.", "The remaining notes are on the crystal's structure and ground state.", "In our tests on five chlorides and bromides, the gap in r²SCAN with a U was up to 1.5 eV too narrow.", "r²SCAN+U+rVV10 can choose the wrong magnetic order, or give one to a crystal that really has none.", "With a U, an order of the d orbitals can distort a crystal far more than it really does."], "caution": "The crystal's structure or ground state is in some doubt; see the notes after the results.", "values": {"gap_slope_with_pressure_meV_per_GPa": -104, "gap_slope_with_log_volume_eV": 1.77, "least_direct_gap_slope_with_log_volume_eV": 1.72, "log_moment_slope_with_log_volume": 0.09, "hydrostatic_bulk_modulus_GPa": 17.1}, "structure": {"cell": {"a": 6.395, "b": 6.395, "c": 7.148, "alpha": 90.1, "beta": 116.46, "gamma": 118.97}, "sites": [["V", "2i", 0.1714, 0.3291, 0.0008], ["Br", "2i", 0.0097, 0.4313, 0.2367], ["Br", "2i", 0.3057, 0.08, 0.2385], ["Br", "2i", 0.3384, 0.2735, 0.7612]], "relaxed_in": "r²SCAN+U+rVV10 (U = 1 eV on V)", "starting_structure": "a calculated one from the Materials Cloud three-dimensional crystals database, as copied in the data set Massive Atomic Diversity"}, "ground_state": {"method": "r²SCAN+U+rVV10", "program": "dft", "energy_above_hull_meV_per_atom": 0, "band_gap_eV": 0.99, "magnetic_order": "ferromagnetic", "kind_of_order_is_decided_in_this_method": false}, "notes_on_the_results": {"notes": ["With 2% less and more volume (steps of 0.02 in ln V), and the shape and atoms relaxed, in the same magnetic order, the pressure changes by +0.37 and −0.31 GPa, which is a bulk modulus of 17.1 GPa. Each 1% of volume changes a by 0.21%, b by 0.21% and c by 0.48%, and the angles too.", "The r²SCAN+U+rVV10 gap changes by −36 meV when squeezed and by +35 meV when stretched, so dE/d ln V is 1.77 eV and dE/dP is −103.6 meV per GPa.", "The least direct gap changes by −35 meV when squeezed and by +34 meV when stretched, so its dE/d ln V is 1.72 eV and its dE/dP is −100.7 meV per GPa.", "The integral of the spin density's size, which is 0.59 μB per atom, changes by −0.17% when squeezed and by +0.17% when stretched, so d ln m/d ln V is 0.09. The net moment doesn't change.", "The remaining notes are on the crystal's structure and ground state.", "The crystal's relaxation began in space group R-3 with 8 atoms in the primitive cell, and didn't keep that symmetry.", "Only estimates put some other structures of this formula higher, so one may still be lower. They rest partly on a stored DFT result in the DFT code's r²SCAN+U, shifted by a fit to the scale of the DFT code's r²SCAN+U+rVV10, and partly on structures that a learned potential relaxed, and DFT didn't.", "The magnetic order is undecided, since the lowest states are too close to rank with confidence.", "The gap depends on the order: in r²SCAN+U+rVV10 and on the same k-points, another state, with opposed spins and no net moment, has a gap that is 0.31 eV wider."]}, "run_times": {"this_property": ["r²SCAN+U+rVV10 relaxation in a fixed cell, 11 runs (8 atoms, 180 k-points, spin-polarised): from 30 s (1 step) to 77 s (6 steps) on 16 vCPUs (AMD EPYC), summing to 9.1 min.", "r²SCAN+U+rVV10 single point with band energies, 3 runs (8 atoms, 180 k-points, spin-polarised): from 15 s (bands at 69 k-points) to 22 s (bands at 97 k-points) on 16 vCPUs (AMD EPYC), summing to 57 s.", "Together these used 2.7 vCPU-hours."]}}